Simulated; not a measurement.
{"formula": "Ba3Zn3Si2", "space_group": "Cmcm", "property": "plasma frequency and Fermi velocity", "method": {"name": "r²SCAN", "program": "The DFT code and BoltzTraP2 26.3.1", "known_error": "In our tests on 28 metals, its plasma frequencies missed the measured ones by 13% in the median and were mostly too high, most of all in the magnets Fe and FeSn, at 1.7 and 2.6 times the measured."}, "notes": ["BoltzTraP2 interpolated the bands from 1455 irreducible k-points. The sums over the Fermi surface are at 300 K, without spin–orbit coupling. The plasma frequency is Drude's, unscreened. All electrons are taken to have one mean free path λ, which isn't calculated. Correlations that make electrons heavier are left out."], "values": {"plasma_frequency_eV": 1.83, "rms_fermi_velocity_1e5_m_per_s": 2.63, "resistivity_times_mean_free_path_1e-16_ohm_m2": 41.7, "lowest_plasma_frequency_eV": 1.36, "highest_plasma_frequency_eV": 2.11, "resistivity_times_mean_free_path_along_best_axis_1e-16_ohm_m2": 30.9, "resistivity_times_mean_free_path_along_worst_axis_1e-16_ohm_m2": 72.9}, "structure": {"cell": {"a": 4.346, "b": 12.567, "c": 16.914}, "sites": [["Ba", "4c", 0, 0.0357, 0.25], ["Ba", "8f", 0, 0.3441, 0.0909], ["Zn", "4c", 0, 0.7411, 0.25], ["Zn", "8f", 0, 0.0696, 0.0576], ["Si", "8f", 0, 0.3675, 0.6142]], "relaxed_in": "r²SCAN", "starting_structure": "a calculated one from the Alexandria database"}, "ground_state": {"method": "r²SCAN", "program": "dft", "energy_above_hull_meV_per_atom": 62, "magnetic_order": "none"}, "notes_on_the_results": {"notes": ["The plasma frequency is 2.11 eV along a, 1.94 along c and 1.36 along b, with a root mean square of 1.83. On their own k-mesh, these sums have 0.53 states per eV and atom at the Fermi level.", "The resistivity times λ is 30.9 × 10⁻¹⁶ Ω m² along a, 38.6 along c and 72.9 along b, with a harmonic mean of 41.7."]}, "run_times": {"this_property": ["r²SCAN single point with band energies, 9 runs (16 atoms, 120 k-points): from 17 s (bands at 48 k-points) to 83 s (bands at 592 k-points) on 16 vCPUs, summing to 6.7 min.", "BoltzTraP2, band interpolation and Boltzmann transport, 5 runs (16 atoms, 7 bands): from 3 s (48 irreducible k-points) to 12 s (1,455 irreducible k-points) on 4 vCPUs (Intel Xeon), summing to 25 s.", "Together these used 1.8 vCPU-hours."]}}